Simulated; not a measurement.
{"formula": "Nb5Ru6Ge", "space_group": "Immm", "property": "plasma frequency and Fermi velocity", "method": {"name": "r²SCAN", "program": "The DFT code and BoltzTraP2 26.3.1", "known_error": "In our tests on 28 metals, its plasma frequencies missed the measured ones by 13% in the median and were mostly too high, most of all in the magnets Fe and FeSn, at 1.7 and 2.6 times the measured."}, "notes": ["BoltzTraP2 interpolated the bands from 1268 irreducible k-points. The sums over the Fermi surface are at 300 K, without spin–orbit coupling. The plasma frequency is Drude's, unscreened. All electrons are taken to have one mean free path λ, which isn't calculated. Correlations that make electrons heavier are left out."], "structure": {"cell": {"a": 4.29, "b": 6.738, "c": 12.752}, "sites": [["Nb", "2a", 0, 0, 0], ["Nb", "4i", 0, 0, 0.3261], ["Nb", "4j", 0.5, 0, 0.1474], ["Ru", "4h", 0, 0.2197, 0.5], ["Ru", "8l", 0, 0.2686, 0.1677], ["Ge", "2d", 0.5, 0, 0.5]], "relaxed_in": "r²SCAN", "starting_structure": "a calculated one from the Alexandria database"}, "values": {"plasma_frequency_eV": 3.09, "rms_fermi_velocity_1e5_m_per_s": 2.66, "resistivity_times_mean_free_path_1e-16_ohm_m2": 15.2, "lowest_plasma_frequency_eV": 2.53, "highest_plasma_frequency_eV": 3.54, "resistivity_times_mean_free_path_along_best_axis_1e-16_ohm_m2": 12.2, "resistivity_times_mean_free_path_along_worst_axis_1e-16_ohm_m2": 22.1}, "ground_state": {"method": "r²SCAN", "program": "dft", "energy_above_hull_meV_per_atom": 24, "magnetic_order": "none"}, "notes_on_the_results": {"notes": ["The plasma frequency is 3.54 eV along a, 3.09 along b and 2.53 along c, with a root mean square of 3.09. On their own k-mesh, these sums have 0.79 states per eV and atom at the Fermi level.", "The resistivity times λ is 12.2 × 10⁻¹⁶ Ω m² along a, 14.2 along b and 22.1 along c, with a harmonic mean of 15.2."]}, "run_times": {"this_property": ["r²SCAN single point with band energies, 8 runs (12 atoms, 243 k-points): from 10 s (bands at 77 k-points) to 33 s (bands at 320 k-points) on 16 vCPUs (AMD EPYC), summing to 2.9 min.", "BoltzTraP2, band interpolation and Boltzmann transport, 4 runs (12 atoms, 7 bands): from 4 s (77 irreducible k-points) to 9 s (1,268 irreducible k-points) on 4 vCPUs (AMD EPYC), summing to 21 s.", "Together these used 48 vCPU-minutes."]}}